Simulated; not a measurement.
{"formula": "EuAg5In", "space_group": "Pnma", "property": "optical response and colour of a metal", "method": {"name": "r²SCAN", "program": "dft", "known_error": "In our tests on 21 metals, its reflectance near 633 nm missed the measured one by 4 percentage points in the median, but by 19 to 28 in copper, TiN and AuAl₂, and in an earlier test by 38 in VN."}, "notes": ["The spectrum is that of independent particles, without local fields or spin–orbit coupling. The free electrons' damping isn't calculated, but taken as 0.1 eV. The transitions between bands are smeared by 0.1 eV, and their lifetimes, which would smooth peaks and dips, are left out.", "A reflectance is a flat surface's at normal incidence, and the colour is that of its mirror reflection in daylight. They and ε are means over polarisations. The film is free-standing and has that mean ε, and the sunlight is AM1.5G. The sphere is far smaller than the wavelength, and a value for a range is a mean over photon energy.", "r²SCAN puts the filled d bands of Ag too high, so any transitions from them begin too low, in a true metal by some tenths of an eV. These are the figures of the magnetic order that is given, and can change much with that order. The plasma energy and colour can be far off if the moments are false. r²SCAN misplaces the f levels of Eu, so the transitions from or to them are unreliable.", "The lowest plasmon is taken as the first energy at which ε₁ rises through zero with an ε₂ under 2, or under 5 if that zero is sharp. The strongest peak of energy loss can lie far higher. Over 8 eV ε₁ often grazes zero, so the plasmon can be many eV wide, and another zero could have counted. Its energy hasn't been tested against measurement.", "The remaining notes are on the crystal's structure and ground state.", "r²SCAN puts Eu's filled 4f levels too high, which narrows the gap of a compound of divalent Eu or closes it, and its volume can be 5% too small.", "r²SCAN can choose the wrong magnetic order in a metal."], "caution": "The crystal's structure or ground state is in some doubt; see the notes after the results.", "structure": {"cell": {"a": 9.091, "b": 5.659, "c": 11.372}, "sites": [["Eu", "4c", 0.241, 0.25, 0.0593], ["Ag", "4c", 0.0966, 0.25, 0.5194], ["Ag", "4c", 0.1815, 0.25, 0.7596], ["Ag", "4c", 0.4304, 0.25, 0.5887], ["Ag", "8d", 0.0657, 0.0062, 0.307], ["In", "4c", 0.3537, 0.25, 0.3536]], "relaxed_in": "r²SCAN", "starting_structure": "a measured one from the Crystallography Open Database"}, "values": {"unscreened_plasma_energy_of_free_electrons_eV": 3.16, "least_unscreened_plasma_energy_over_polarisations_eV": 2.73, "polarisation_of_plasmon_and_onset": "along c", "lowest_plasmon_eV": 8.65, "interband_onset_eV": null, "reflectance_percent": {"450 nm": 66, "550 nm": 68, "633 nm": 72, "650 nm": 72}, "permittivity_at_633_nm": {"ε1": -14, "ε2": 14}, "interband_ε2": {"0.5 eV": 116, "0.75 eV": 65, "1 eV": 45, "1.25 eV": 32, "1.5 eV": 23, "2 eV": 13, "3 eV": 5.5, "5 eV": 4.0}, "plasmonic_quality_−ε1/ε2_at_633_nm": 1.0, "colour_CIELAB": {"L*": 86, "a*": 2, "b*": 2, "C*": 3}, "sunlight_absorbed_by_an_opaque_piece_percent": 28, "daylight_through_a_10_nm_film_percent": 31, "width_of_hyperbolic_range_eV": 0.0, "absorption_of_a_small_sphere_in_water_um2_per_um3": {"400 to 700 nm": 23, "700 to 1350 nm": 3.8}, "mean_interband_ε2_from_800_to_2500_nm": 50}, "ground_state": {"method": "r²SCAN", "program": "dft", "energy_above_hull_meV_per_atom": 0, "magnetic_order": "antiferromagnetic", "kind_of_order_is_decided_in_this_method": false}, "notes_on_the_results": {"notes": ["The free electrons' plasma energy is 3.16 eV (2.7 along a, 3.2 along b and 3.5 along c). The plasmon is given for light polarised along c, where the crystal conducts best. With the transitions between bands, the lowest plasmon lies at 8.65 eV, where that polarisation's ε₁ rises through zero and ε₂, with the free electrons' part, is 1.7.", "For light polarised along c, the ε₂ of the transitions between bands is already over 1 at 0.3 eV, the lowest energy that is looked at, so no onset is given. A clear window, in which it stays under 1 just above the plasmon, is looked for only where the plasmon lies under 5 eV.", "At 633 nm, depending on the polarisation, it reflects 69% along a, 70% along b and 76% along c, a contrast of 7 points.", "The absorption of a small sphere of it in water has no strong, clear peak between 0.5 and 5 eV, but rises to 102 μm² per μm³ by 5 eV. The sphere's plasmon needs ε₁ near −3.5 and a small ε₂.", "The remaining notes are on the crystal's structure and ground state.", "The magnetic order is undecided, since the lowest states are too close to rank with confidence."]}, "run_times": {"this_property": ["r²SCAN single point with independent-particle optics (28 atoms, 144 k-points, 72-point k-mesh for the optics, 466 bands, k·p interpolation between the k-points, spin-polarised): 10 min on 16 vCPUs (Intel Xeon)."]}}